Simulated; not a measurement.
{"formula": "La2RhAu", "space_group": "Amm2", "property": "Mössbauer parameters", "of": {"nucleus": "197Au"}, "method": {"name": "r²SCAN", "program": "dft", "known_error": "Those of linear gold(I) were 11 to 38% too small, and those of square-planar gold(III) up to 1.9 mm/s off, most of all where the measured one is near zero."}, "notes": ["Spin–orbit coupling is left out, which can move the gradients at and beside Au. In our tests it moved some heavy elements' by next to nothing, and Bi's in Bi₂Se₃ by over half.", "The line was fitted to shifts from −1.47 to +2.45 mm/s, so one outside that range may be further off."], "values": {"sites": {"Au": {"isomer_shift_mm_per_s": null, "quadrupole_splitting_mm_per_s": -1.5, "Vzz_1e21_V_per_m2": -12.8, "asymmetry": 0.8, "Vzz_axis": "along a"}}}, "structure": {"cell": {"a": 4.601, "b": 4.133, "c": 10.831}, "sites": [["La", "2a", 0, 0, 0], ["La", "2b", 0.5, 0, 0.2857], ["Rh", "2a", 0, 0, 0.7584], ["Au", "2b", 0.5, 0, 0.5718]], "relaxed_in": "r²SCAN", "starting_structure": "a calculated one from the Alexandria database"}, "ground_state": {"method": "r²SCAN", "program": "dft", "energy_above_hull_meV_per_atom": 15, "magnetic_order": "none"}, "notes_on_the_results": {"notes": ["The parameters are for atoms at rest. Velocities are for the γ ray of 77.3 keV. The splitting has the sign of eQVzz, for the ground level's tabulated quadrupole moment Q of +547 mb (Stone, IAEA, INDC(NDS)-0833, 2021).", "At Au the isomer shift comes out as +7.77 mm/s.", "By Löwdin's projections in the DFT code, Au's d orbitals hold 9.55 electrons, and dxy + dx²−y² − (dxz + dyz)/2 − dz² is −0.01, with z along the axis of Vzz. These counts move charge from anions to cations, so they compare only between sites with like neighbours, and to about 0.03 electron. A positive imbalance makes Vzz more positive, but uneven p orbitals, which aren't counted, often outweigh it.", "The isomer shift is against a source in Pt, from the density at the nucleus by a straight line that is fitted to the measured shifts of 12 sites. It misses those by nearly a fifth of their range, so the shift isn't given as a value.", "The remaining notes are on the crystal's structure and ground state.", "Another structure of this formula, one from Alexandria in space group P2_1/m, lies 10 meV per atom below the crystal."]}, "run_times": {"this_property": ["r²SCAN single point with electric field gradients (4 atoms, 10,240 k-points): 1.9 min on 16 vCPUs (Intel Xeon).", "r²SCAN single point with electric field gradients on a coarser k-mesh as a check (4 atoms, 3,900 k-points): 77 s on 4 vCPUs (Intel Xeon).", "r²SCAN single point (4 atoms, 2,112 k-points): 55 s on 4 vCPUs (AMD EPYC).", "Together these used 40 vCPU-minutes."]}}